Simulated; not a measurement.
{"formula": "C8H6CdCl2N4", "space_group": "Cmcm", "property": "orbital make-up of the electronic states", "method": {"name": "r²SCAN+rVV10, with Löwdin's projections of the states", "program": "our DFT code", "known_error": "In our tests on 61 crystals, our DFT code and VASP agreed within 0.05 eV on a centre and 1 point on a share nine times in ten, but another choice of orbitals often changes a share by 10 to 60% of itself, and typically moves a centre by 0.1 eV, or by 0.3 for an early metal's d and 0.7 for a metal's p."}, "notes": ["Our DFT code projects the states on free atoms' orbitals, made orthogonal by Löwdin's method, and our own script averages over energy, so counts and shares are approximate.", "A shell's centre is the mean energy of the middle 80% of its filled states, over all its element's atoms, and its marks are the means around their 10% and 90% points. Its count includes its share of the bonds, so a formally empty shell has one too.", "In our tests against measurement (in arXiv:1505.05245 and arXiv:2007.11150), r²SCAN put the d states of Zn and Cd 1.6 to 3.2 eV too high.", "Energies are from the valence-band top, and states are counted down to −12 eV, or −17 for Cd 4d. A shell may have gaps between its marks, so its centre is a mean and needn't be a level. Weight in a distant band can pull a mark far out, and the centre too.", "The shares of the highest filled and the lowest empty state are means over any states that are degenerate with them. Those within 0.3 eV can differ, since a flatter band nearby can outweigh that state.", "The rest of the states lies in shells that aren't named, such as most elements' outer s, or in no orbital, as between the atoms. Most metals' empty p shells aren't projected on, so their neighbours' counts and shares take in part of that weight.", "The remaining notes are on the crystal's structure and ground state.", "The gap in r²SCAN+rVV10 is typically 20 to 30% too narrow, by our tests."], "caution": "Some of these results are doubtful; see the notes after them.", "structure": {"cell": {"a": 11.688, "b": 11.552, "c": 7.421}, "sites": [["Cd", "4c", 0, 0.0103, 0.25], ["C", "8g", 0.063, 0.4893, 0.25], ["C", "8g", 0.1269, 0.3881, 0.25], ["C", "8g", 0.1262, 0.5929, 0.25], ["C", "8g", 0.2452, 0.3984, 0.25], ["N", "8g", 0.2015, 0, 0.25], ["N", "8g", 0.2394, 0.5982, 0.25], ["H", "8g", 0.0844, 0.6766, 0.25], ["H", "8g", 0.0894, 0.3025, 0.25], ["H", "8g", 0.2003, 0.8229, 0.25], ["Cl", "8f", 0, 0.161, 0.5091]], "relaxed_in": "r²SCAN+rVV10", "starting_structure": "a measured one from the Crystallography Open Database"}, "values": {"filled_shells": {"Cd 4d": {"electrons_per_atom": 10.0, "centre_eV": -6.37, "lower_mark_eV": -6.8, "upper_mark_eV": -5.4}, "C 2p": {"electrons_per_atom": 2.7, "centre_eV": -5.14, "lower_mark_eV": -9.6, "upper_mark_eV": -1.5}, "N 2p": {"electrons_per_atom": 3.3, "centre_eV": -4.07, "lower_mark_eV": -9.9, "upper_mark_eV": -0.5}, "H 1s": {"electrons_per_atom": 0.7, "centre_eV": -6.07, "lower_mark_eV": -10.1, "upper_mark_eV": -3.0}, "Cl 3p": {"electrons_per_atom": 5.7, "centre_eV": -1.26, "lower_mark_eV": -3.0, "upper_mark_eV": -0.4}}, "shares_within_0.3_eV_of_the_valence_band_top_percent": {"N 2p": 40, "Cl 3p": 30, "C 2p": 9, "Cd 4d": 5, "H 1s": 1, "the rest": 14}, "shares_within_0.3_eV_of_the_conduction_band_bottom_percent": {"C 2p": 57, "N 2p": 39, "Cl 3p": 1, "the rest": 3}, "shares_of_the_highest_filled_state_percent": {"N 2p": 46, "Cl 3p": 21, "C 2p": 11, "Cd 4d": 5, "H 1s": 1, "the rest": 14}, "shares_of_the_lowest_empty_state_percent": {"C 2p": 56, "N 2p": 39, "Cl 3p": 2, "the rest": 3}}, "ground_state": {"method": "r²SCAN+rVV10", "program": "our DFT code", "energy_above_hull_meV_per_atom": 308, "magnetic_order": "none"}, "notes_on_the_results": {"notes": ["What a shell has below the lowest energy that is counted, as in the 2s bands of N, O and F, is left out, so its count can be short. That limit may run through a band here, so the marks and centres of H 1s may depend on it."]}, "run_times": {"this_property": ["Our DFT code, r²SCAN+rVV10 single point with density of states (42 atoms, 36 k-points, 392-point k-mesh for the density of states): 32 s on 16 vCPUs (AMD EPYC)."]}}